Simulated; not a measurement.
{"material": "A free film of rutile (P4₂/mnm) TiO2 with (110) faces, 4 layers of cations thick, in a 2×1 cell, at its crystal's own lattice, with 2 × (O replaced by NH) on each face of the cell", "series": ["A free film of rutile (P4₂/mnm) TiO2 with (110) faces, 4 layers of cations thick, in a 2×1 cell, at its crystal's own lattice, with both faces ended alike. What changes is the ending.", "A free film of a compound in the phase rutile (P4₂/mnm) with (110) faces, 4 layers of cations thick, in a 2×1 cell, at its crystal's own lattice, with 2 × (O replaced by NH) on each face of the cell. What changes is the compound."], "method": "Plane-wave PAW DFT in VASP 6.6.1, with static nuclei and a 600 eV cutoff, on a neutral periodic film of Ti16O28N4H4 with 14 Å of vacuum and a dipole correction. It was cut from the crystal's r²SCAN+rVV10 structure (indexed on a cell of 4.584, 4.584 and 2.951 Å at 90.0°, 90.0° and 90.0°), with a face of 5.901 × 6.483 Å at 90.0°. Energies are on a 2×1 k-mesh that is shifted off Γ. Levels are on a 2×2 one with Γ, which can miss a band's edge, and so are HSE06's energies, as differences from r²SCAN+rVV10's. One-shot HSE06 is HSE06's energy and levels on r²SCAN+rVV10's orbitals, without self-consistency. There is no vibrational energy, substrate or electrode. The learned potential PET-MAD, with an electrostatic term of ours, relaxed 666 arrangements of a face on 1 cut of the crystal, with the inside held, and then 34 whole films. It also relaxed 4 starts made from the forms that like films take at another thickness or strain, in a smaller cell or in a like compound. With steps from PET-MAD, r²SCAN+rVV10 relaxed 4 structures, and this is the lowest that keeps the phase. The others ended +0.17, +0.29 and +0.41 eV from it. No larger cell was searched, and no other phase unless this film or a like one fell into it. Its cations were cut only as they can be in the face's smallest cell. Every atom was free, with no symmetry. The other functionals' values are single points on that structure and on its crystal's. By our own marks, a film keeps its phase if at most a twentieth of its middle layers' bonds break, as few are new, and as vectors they lie within 0.35 Å of the crystal's on average. A bond that moves by over 1.2 Å counts as broken.", "known_errors": ["We have no measured energy for this sort of ending.", "The crystals' ionisation energies in HSE06, one-shot or self-consistent, against 9 from photoemission on oxides and GaN: 7% off on average (our mark is 10%), and 3 are too large in size; the changes between them are 71% off (mark 50%), and 24 of 27 go the right way. This missed our marks.", "A search with twice the effort, from another seed, found a lower form, by over 0.02 J/m², in 3 of 34 films with an ending or moved ions that keep their phase. The largest gain was 0.09 J/m², or 8% of their mean surface energy.", "The records give the forms so found, but a film with no such start may have missed as much.", "With hydrogen on the faces, the levels depend on which of several nearly tied arrangements is lowest. In 33 of our first 94 watered films with several forms, those within 0.1 eV of each other differed by over 0.5 eV in the vacuum's step, and by up to 1.9 eV, or 30% of an ionisation energy.", "In PBEsol, Quantum ESPRESSO's energies for each area differ from VASP's by 1.1% on average, in 82 of our bare films.", "On average over the 83 of our bare TiO2 films that had both, one-shot HSE06 differs from self-consistent HSE06 by 1.2% in the energy for each area, -0.04 eV (-0.4%) in the ionisation energy and +0.40 eV (+10.1%) in the gap.", "All these functionals put the anatase, brookite and α-PbO₂-type crystals under rutile, but calorimetry has the first two 27 and 7 meV per cation over it (Ranade et al., 2002), so comparisons of TiO2's phases are biased against rutile."], "thickness_at_the_crystal's_density_nm": 1.3, "r²SCAN+rVV10_phase": "Of the 60 bonds that its middle has as cut, it has broken 0, and it has made 0 new. As vectors they lie 0.11 Å from the crystal's. The coordination there is 5.8. So it keeps its phase.", "energies": {"about": "The film's energy over that of its crystal and the gases, for the area of its two faces, so it's their mean. The cell takes up 4 NH3 and gives off 4 H2O, as free molecules at 0 K.", "surface_energy_J_per_m2": {"r²SCAN+rVV10": 1.699, "r²SCAN": 1.498, "PBEsol": 1.333, "LDA": 1.55, "one-shot HSE06": 1.293, "HSE06": 1.308, "spread_as_percent_of_the_main_value": 24}, "the_compound's_usual_phase": "rutile (P4₂/mnm)", "the_film's_energy_over_that_phase's_crystal_and_the_gases_meV_per_cation": {"r²SCAN+rVV10": 507.2, "r²SCAN": 447.1, "PBEsol": 398.0, "LDA": 462.7, "one-shot HSE06": 385.9, "HSE06": 390.3}, "coverage": "5.23 × (O replaced by NH) per nm²", "energy_of_the_change_from_the_bare_film_eV": {"for": "each (O replaced by NH)", "r²SCAN+rVV10": 1.033, "r²SCAN": 1.076, "PBEsol": 0.967, "LDA": 0.931, "one-shot HSE06": 0.991, "HSE06": 0.991, "methods_agree_on_the_sign": "yes"}}, "r²SCAN+rVV10_stress": {"about": "The film's stress beyond its crystal's, as the mean of its two faces. It's positive where a face would shrink, and x is along the cell's first axis.", "surface_stress_N_per_m": {"xx": -0.06, "yy": 1.6, "xy": 0.01}}, "levels_eV": {"the_top's_vacuum_over_the_bottom's": {"r²SCAN+rVV10": 0.0, "r²SCAN": 0.0, "PBEsol": 0.0, "LDA": 0.0, "HSE06": 0.0}, "about_the_edges": "Against the vacuum beside each face. The film's own edges are its last filled and first empty levels, wherever in the film they lie. The crystal's edges are those of the bulk, placed by the mean potential at the middle layers' cations, so they leave out surface states and confinement.", "the_film's_own_edges": {"r²SCAN+rVV10": {"top": {"ionisation_energy": 5.86, "electron_affinity": 3.64}, "bottom": {"ionisation_energy": 5.86, "electron_affinity": 3.64}, "gap": 2.22}, "one-shot HSE06": {"top": {"ionisation_energy": 6.4, "electron_affinity": 2.73}, "bottom": {"ionisation_energy": 6.4, "electron_affinity": 2.73}, "gap": 3.67}, "HSE06": {"top": {"ionisation_energy": 6.41, "electron_affinity": 3.14}, "bottom": {"ionisation_energy": 6.41, "electron_affinity": 3.14}, "gap": 3.27}}, "the_crystal's_edges": {"r²SCAN+rVV10": {"top": {"ionisation_energy": 5.84, "electron_affinity": 3.65}, "bottom": {"ionisation_energy": 5.84, "electron_affinity": 3.65}, "gap": 2.2}, "one-shot HSE06": {"top": {"ionisation_energy": 6.52, "electron_affinity": 2.72}, "bottom": {"ionisation_energy": 6.52, "electron_affinity": 2.71}, "gap": 3.81}, "HSE06": {"top": {"ionisation_energy": 6.5, "electron_affinity": 3.13}, "bottom": {"ionisation_energy": 6.5, "electron_affinity": 3.13}, "gap": 3.37}}, "change_in_the_crystal's_ionisation_energy_from_the_bare_film_as_the_faces'_mean": {"r²SCAN+rVV10": -1.63, "one-shot HSE06": -1.63, "HSE06": -1.71, "methods_agree_on_the_sign": "yes"}}, "r²SCAN+rVV10_structure": {"about": "Coordinations are Hoppe's effective ones, with their weighted bond lengths. An anion's charge is Bader's, with its hydrogens'. A face's anions are those down to 1.2 Å under its outer layer of cations.", "space_group_within_0.05_A": "Pmmn", "its_cut_leaves_two_like_faces": true, "the_crystal": {"coordination": 6.0, "bond_A": 1.954, "bader_charge_e": 2.37, "anions": ["8 O on 3 cations at 1.95 Å, -1.19 e"]}, "layers_of_cations_from_the_top": {"coordination": [5.1, 5.8, 5.8, 5.1], "bond_A": [1.938, 1.955, 1.955, 1.938], "bader_charge_e": [2.28, 2.34, 2.34, 2.28]}, "spacings_between_them_A": [3.213, 3.275, 3.213], "their_changes_from_the_crystal's_percent": [-0.9, 1.0, -0.9], "each_face's_anions_and_any_foreign_ones_inside": {"top": ["1 NH2 on 2 cations at 2.10 Å, -0.53 e", "1 O on 2 cations at 1.82 Å, -1.03 e", "6 O on 3 cations at 1.98 Å, -1.22 e"], "bottom": ["1 NH2 on 2 cations at 2.10 Å, -0.53 e", "1 O on 2 cations at 1.82 Å, -1.03 e", "6 O on 3 cations at 1.98 Å, -1.22 e"], "inside": ["2 N on 3 cations at 1.91 Å, -1.33 e"]}, "cell_A": [[5.901, 0.0, 0.0], [0.0, 6.483, 0.0], [0.0, 0.0, 28.0]], "fractional_positions": {"H": "0.9972 0.8716 0.7508; 0.9973 0.1246 0.7507; 0.4973 0.6243 0.2492; 0.4972 0.3713 0.2492", "N": "0.9974 0.9980 0.7295; 0.4973 0.4984 0.6041; 0.9973 0.9981 0.3959; 0.4973 0.4978 0.2705", "O": "0.4973 0.9980 0.7206; 0.7530 0.6896 0.6816; 0.2415 0.6897 0.6816; 0.2416 0.3064 0.6816; 0.7531 0.3063 0.6816; 0.9974 0.9981 0.6320; 0.4973 0.9980 0.6306; 0.9974 0.4983 0.6038; 0.7490 0.1934 0.5590; 0.2458 0.1934 0.5590; 0.7492 0.8031 0.5589; 0.2457 0.8031 0.5589; 0.4975 0.4983 0.5118; 0.9974 0.4983 0.5114; 0.4974 0.9982 0.4886; 0.9974 0.9983 0.4882; 0.7458 0.3031 0.4411; 0.2491 0.3031 0.4411; 0.7458 0.6933 0.4410; 0.2490 0.6933 0.4410; 0.4974 0.9983 0.3962; 0.9973 0.4977 0.3694; 0.4973 0.4978 0.3680; 0.2530 0.8061 0.3184; 0.7414 0.8061 0.3184; 0.7415 0.1894 0.3184; 0.2530 0.1894 0.3184; 0.9973 0.4979 0.2794", "Ti": "0.2608 0.9979 0.6790; 0.7337 0.9980 0.6790; 0.4974 0.4979 0.6678; 0.9974 0.4980 0.6671; 0.9974 0.9986 0.5656; 0.4974 0.9980 0.5575; 0.7377 0.4985 0.5555; 0.2569 0.4983 0.5554; 0.7568 0.9983 0.4446; 0.2377 0.9985 0.4446; 0.9975 0.4982 0.4425; 0.4975 0.4983 0.4344; 0.4973 0.9978 0.3329; 0.9973 0.9977 0.3322; 0.7607 0.4977 0.3210; 0.2337 0.4977 0.3210"}}, "run_times": ["a crystal's r²SCAN+rVV10 relaxation in VASP, with steps from PET-MAD (6 atoms): 218 s on 8 vCPUs (AMD EPYC).", "a search of the faces with the learned potential PET-MAD, 5 runs (24 to 52 atoms): 127 to 359 s each on 16 vCPUs (AMD EPYC, Intel Xeon).", "a film's r²SCAN+rVV10 relaxation in VASP, with steps from PET-MAD (24 atoms): 396 s on 8 vCPUs (Intel Xeon).", "a film's r²SCAN+rVV10 relaxation in VASP, with steps from PET-MAD, 4 runs (52 atoms): 821 to 1,536 s each on 16 vCPUs (AMD EPYC, Intel Xeon).", "relaxations with the learned potential PET-MAD, 2 runs (52 atoms): 34 to 56 s each on 8 vCPUs (AMD EPYC).", "a film's single points in VASP, in r²SCAN+rVV10, r²SCAN, PBEsol and the LDA, with Bader's charges by critic2 (52 atoms): 865 s on 16 vCPUs (AMD EPYC).", "a film's one-shot HSE06 single point in VASP, after one in r²SCAN+rVV10, 2 runs (24 to 52 atoms): 349 to 961 s each on 16 vCPUs (AMD EPYC).", "a film's HSE06 single point in VASP, after one in r²SCAN+rVV10 (52 atoms): 8,727 s on 32 vCPUs (AMD EPYC).", "a crystal's single points in VASP, in r²SCAN+rVV10, r²SCAN, PBEsol and the LDA, with Bader's charges by critic2, 3 runs (6 to 12 atoms): 115 to 170 s each on 8 vCPUs (AMD EPYC).", "a crystal's one-shot HSE06 single point in VASP, after one in r²SCAN+rVV10, 3 runs (6 to 12 atoms): 105 to 351 s each on 8 vCPUs (AMD EPYC).", "a crystal's HSE06 single point in VASP, after one in r²SCAN+rVV10, 2 runs (6 to 12 atoms): 1,236 to 2,568 s each on 16 vCPUs (AMD EPYC).", "a crystal's HSE06 single point in VASP, after one in r²SCAN+rVV10 (6 atoms): 2,179 s on 32 vCPUs (AMD EPYC).", "a film's single points in VASP, in r²SCAN+rVV10, r²SCAN, PBEsol and the LDA, with Bader's charges by critic2 (24 atoms): 628 s on 8 vCPUs (AMD EPYC).", "a film's HSE06 single point in VASP, after one in r²SCAN+rVV10 (24 atoms): 3,894 s on 16 vCPUs (AMD EPYC).", "a molecule's r²SCAN+rVV10 relaxation in VASP, and its single points in the other functionals, 2 runs (3 to 4 atoms): 344 to 457 s each on 16 vCPUs (AMD EPYC, Intel Xeon)."]}